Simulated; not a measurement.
{"formula": "La2Ti2O7", "space_group": "Fd-3m", "property": "electric field gradients and quadrupole couplings", "method": {"name": "r²SCAN", "program": "dft", "known_error": "In our tests on 74 crystals, 83 quadrupole couplings of various elements lay typically 10% from the measured ones, and within 25% four times in five, though small ones can be far off."}, "notes": ["The gradients are for atoms at rest. Vzz is the tensor's principal value of largest size. A coupling is the size of eQVzz/h, for the isotope's tabulated quadrupole moment Q (Stone, IAEA, INDC(NDS)-0833, 2021). A site's number counts its element's sites in the structure's order.", "The remaining notes are on the crystal's structure and ground state.", "In a wide-gap oxide of Ti, V, Nb, Ta, Mo or W, the gap in r²SCAN is typically 0 to 15% below the measured edge of absorption, by our tests."], "caution": "The crystal's structure or ground state is in some doubt; see the notes after the results.", "structure": {"origin_choice": 2, "cell": {"a": 10.428}, "sites": [["La", "16c", 0, 0, 0], ["Ti", "16d", 0.5, 0.5, 0.5], ["O", "8a", 0.125, 0.125, 0.125], ["O", "48f", 0.428, 0.125, 0.125]], "relaxed_in": "r²SCAN", "starting_structure": "a calculated one from the Open Quantum Materials Database"}, "values": {"sites": {"La": {"Vzz_1e21_V_per_m2": -20.7, "asymmetry": 0.0, "Vzz_axis": "along ⟨111⟩ (towards a neighbouring O)", "isotope": "139La", "quadrupole_coupling_size_MHz": 103, "highest_NQR_line_MHz": 22.1}, "Ti": {"Vzz_1e21_V_per_m2": 1.95, "asymmetry": 0.0, "isotope": "49Ti", "quadrupole_coupling_size_MHz": 11.6, "highest_NQR_line_MHz": 2.49}, "O1": {"Vzz_1e21_V_per_m2": 0.0}, "O2": {"Vzz_1e21_V_per_m2": -1.08, "asymmetry": 0.68, "isotope": "17O", "quadrupole_coupling_size_MHz": 0.666, "highest_NQR_line_MHz": 0.186}}}, "ground_state": {"method": "r²SCAN", "program": "dft", "energy_above_hull_meV_per_atom": 62, "magnetic_order": "none"}, "notes_on_the_results": {"notes": ["Among the atoms of La, Vzz lies along 4 different directions.", "The remaining notes are on the crystal's structure and ground state.", "The crystal lies 62 meV per atom above another structure of this formula, a measured one (COD 1001022) in space group P2_1."]}, "run_times": {"this_property": ["r²SCAN single point with electric field gradients (22 atoms, 5×5×5 k-mesh): 8 s on 4 vCPUs (AMD EPYC)."]}}